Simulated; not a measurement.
{"formula": "KF·2H2O", "space_group": "Pmc2_1", "property": "lattice thermal conductivity", "of": {"temperature_K": 300}, "method": {"name": "the phonons' Boltzmann equation with three-phonon, four-phonon and isotope scattering, and wave-like tunnelling between branches, on forces from r²SCAN+rVV10", "program": "The DFT code, phono3py 4.13 and FourPhonon 1.3, with our own scripts for the force constants", "known_error": "In our tests near 300 K, some in PBEsol, crystals that were too anharmonic for this method or had imaginary modes came out at 0.3 to 4 times the measured value."}, "notes": ["The crystal is taken as perfectly ordered, and any mixing of its elements on one kind of site, as in a solid solution, would usually lower the conductivity, and greatly if their masses differ widely.", "An element's sites are numbered in the order in which the structure lists them.", "Wavevectors q are in the reciprocal axes of the conventional cell.", "The remaining notes are on the crystal's structure and ground state.", "The gap in r²SCAN+rVV10 is typically 20 to 30% too narrow, by our tests."], "caution": "Some of these results are doubtful; see the notes after them.", "structure": {"cell": {"a": 4.054, "b": 5.099, "c": 8.654}, "sites": [["K", "2a", 0, 0.1093, 0], ["O", "2a", 0, 0.3009, 0.2903], ["O", "2b", 0.5, 0.2068, 0.6048], ["H", "2b", 0.5, 0.2739, 0.7106], ["H", "2b", 0.5, 0.3621, 0.5386], ["H", "4c", 0.1906, 0.4054, 0.3228], ["F", "2b", 0.5, 0.4028, 0.893]], "relaxed_in": "r²SCAN+rVV10", "starting_structure": "a calculated one from the Materials Project"}, "values": {"conductivity_W_per_m_K": null}, "ground_state": {"method": "r²SCAN+rVV10", "program": "dft", "energy_above_hull_meV_per_atom": 0, "magnetic_order": "none"}, "notes_on_the_results": {"notes": ["The conductivity isn't settled, since the calculation gives its phonons a mean width of 17.3% of their frequencies, counting none as over 100%, which is too wide for the method, whose limit is 8%. That width may be the method's error, since the crystal has stiff bonds, with phonons up to 3596 cm⁻¹, and where such bonds swing, as in a molecular ion, this method can overstate four-phonon scattering. Without four-phonon scattering, whose calculated rates are unsure once they are so high, the mean width would be 5.3%. The fitted force constants give no imaginary phonon.", "Much of the heat would pass by tunnelling between modes, which this method overestimates in a crystal of weakly bound layers, chains or molecules. The solution itself came to 1.88 W/(m K), as a mean over directions. That and the figures below may be far off, and count as no values. In our tests, crystals that were too anharmonic mostly came out at 0.4 to 0.9 times their measured conductivities, but CuI at 4 times. The force constants were fitted to the forces in 86 randomly displaced supercells, with Born charges found by perturbation theory with r²SCAN.", "By direction, the solution came to 2.19 W/(m K) along a, 1.67 along b and 1.77 along c. The lowest isn't settled, since much of it is tunnelling between modes, which this method overestimates across weakly bound layers or chains.", "The heat capacity is 2.13 MJ/(m³ K). In displacements as large as classical thermal motion's, the cubic forces are 24% of the harmonic ones. The strongest bonds set that figure, which says little of a loosely held atom. Over all the modes, most of which carry little heat, the phonons' widths are on average 17.3% of their frequencies, and would be 5.3% without four-phonon scattering. Four-phonon collisions make 39% of the scattering of those that carry the heat.", "Half of the heat is carried by phonons below 52 cm⁻¹, and nine tenths below 125, in a spectrum that reaches 3596 and whose widest gap runs from 1737 to 3421. Half is carried by free paths of over 4.2 nm, in modes that hold 2.0% of the heat capacity. Half is carried by phonons that are faster than 2.0 km/s, and half by those that live longer than 1.8 ps. These medians follow whichever modes still carry the heat, so more scattering can raise them.", "By frequency, 35% of the heat is carried below 40 cm⁻¹, and from there, in steps of 20 cm⁻¹, the shares are 23, 16, 9, 6, 4 and 2%, with 4% above 160. By branch, counted from the lowest at each wavevector, the first 6 carry 20, 20, 21, 10, 9 and 5%, and the other 42 together 15%.", "These are the 8 modes with the largest shares of the heat on this mesh of 495 wavevectors, each with its number of equivalent wavevectors, its frequency, speed and lifetime, and their joint share: branch 3 at q = (0, 0, 1/5), ×2, 34 cm⁻¹, 4.2 km/s, 9.9 ps, 4.0%; branch 3 at q = (1/11, 0, 0), ×2, 36 cm⁻¹, 4.7 km/s, 7.7 ps, 3.6%; branch 3 at q = (1/11, 0, 1/5), ×4, 46 cm⁻¹, 4.1 km/s, 5.0 ps, 3.2%; branch 3 at q = (0, 1/9, 0), ×2, 32 cm⁻¹, 4.3 km/s, 6.7 ps, 2.5%; branch 1 at q = (1/11, 1/9, 1/5), ×8, 22 cm⁻¹, 2.0 km/s, 7.4 ps, 1.9%; branch 2 at q = (1/11, 1/9, 0), ×4, 21 cm⁻¹, 1.8 km/s, 14 ps, 1.7%; branch 1 at q = (1/11, 0, 1/5), ×4, 23 cm⁻¹, 2.1 km/s, 10 ps, 1.6%; branch 4 at q = (0, 1/9, 1/5), ×4, 49 cm⁻¹, 4.1 km/s, 2.5 ps, 1.5%. The modes nearest Γ also stand for the longer waves that the mesh misses, so their shares, and those of the lowest frequencies, depend on the mesh. The four-phonon rates are sampled at random, so the lifetime and share of a mode that is scattered mostly that way can be far off.", "It would be 33% higher without four-phonon scattering, the same with one isotope of each element, and the same by relaxation times. Tunnelling between modes gives 57% of it, or 1.1 W/(m K), which is left out of the shares of the heat above. Our own correction for the longest sound waves, which phono3py's mesh samples poorly, gives 5% of the conductivity. In grains of 100 nm, whose walls scatter every phonon, it is 1.80 W/(m K), or 96% as much. Of the heat in those grains, tunnelling aside, half is carried below 55 cm⁻¹ and nine tenths below 128, and the lowest three branches carry 58%. Tunnelling isn't calculated again for the mean values without four-phonon scattering, with one isotope of each element and in grains, but is held at 1.1 W/(m K).", "By the fitted force constants, the lowest optical mode at Γ is 42 cm⁻¹, moving the atoms mostly along a, with 46% of its kinetic energy on K, 30% on O (18% on O2 and 12% on O1) and 21% on F; and the lowest mode of the waves that double the cell, at q = (0, 0, 1/2), is 29 cm⁻¹, moving the atoms mostly along a, with 44% of its kinetic energy on K, 32% on O (17% on O2 and 15% on O1) and 20% on F. Under 40 cm⁻¹ the fit can be off by tens of cm⁻¹, and can hide a weak instability.", "At 300 K its phonons are strongly damped. Heat then also shifts their frequencies, which is left out, and can change the value by a third or more. The widths and the four-phonon share may be too high, and the conductivity too low, since the crystal has stiff bonds, with phonons up to 3596 cm⁻¹, and where such bonds swing, as in a molecular ion, this method can overstate four-phonon scattering. Hydrogen's zero-point motion is large, and its effect on the force constants is left out. In our test, r²SCAN gave LiH 1.5 times its measured conductivity, and NaH 3 times a pressed pellet's.", "In its harmonic spectrum, by frozen waves, a mode at Γ or on the zone's boundary is too soft, beside the calculation's noise, to be sure of its frequency or that it's real."]}, "run_times": {"this_property": ["Drawing of randomly displaced supercells: 2 s on 4 vCPUs (AMD EPYC).", "r²SCAN+rVV10 single point, 88 runs: from 4 s (48 atoms, 2×2×2 k-mesh) to 18 s (80 atoms, 2×2×2 k-mesh) on 16 vCPUs, summing to 13 min.", "r²SCAN+rVV10 single point, 2 runs (48 atoms, 6 k-points): 11 to 13 s each on 4 vCPUs (AMD EPYC).", "r²SCAN DFPT permittivity and Born charges with their ground state (16 atoms, 48 k-points, further k-points of its own for the field's response): 10 s on 16 vCPUs (AMD EPYC).", "phono3py and FourPhonon, phonon Boltzmann transport with three-phonon scattering and randomly sampled four-phonon processes, after a fit of force constants to given forces (16 atoms, 495 three-phonon q-points): 4.5 min on 16 vCPUs (Intel Xeon).", "Together these used 4.6 vCPU-hours."]}}